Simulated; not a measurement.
{"formula": "La4Cu4O4Se3S", "space_group": "P4mm", "property": "relaxed structure and formation energy", "method": {"name": "r²SCAN", "program": "dft", "known_error": "On compounds other than oxides and halides in our tests, it missed measured formation enthalpies by 0.06 eV per atom and volumes by 1.6% on average. Its competing phases and elements may have used any of our builds. Put on one zero, their energies agreed within 0.13 meV per atom in nine of ten, but about one magnetic run in fifty ended in another state."}, "notes": ["A learned potential took the relaxation's first steps, and DFT finished it. No distortion of lower symmetry was looked for, except any that an order of spins or orbitals brings, so the crystal may be unstable against one.", "The hull is built from a list of measured and predicted phases of these elements, in the same method. Most of those were relaxed by a learned potential and then loosely by DFT, which in a few left the potential's cell as it was.", "In our tests the cohesive energies of 22 transition metals missed by 0.4 eV per atom on average, and a compound carries its elements' errors in proportion.", "A label such as La1 counts that element's sites, in the structure's order.", "Our list of phases has no other structure of this formula, so none was compared.", "The relaxed crystal is itself among the listed phases, one from the Materials Project.", "r²SCAN binds monovalent Cu in oxides too weakly against divalent Cu and the metal, by about 0.1 eV for each Cu atom in our test against measurement. So it makes Cu₂O unstable against CuO and Cu, though the real one is stable.", "r²SCAN puts Cu's and Ag's filled d levels too high, so such a compound's gap is typically 0.6 to 1.1 eV too narrow, and can close."], "caution": "Some of these results are doubtful; see the notes after them.", "values": {"formation_energy_eV_per_atom": -2.234, "energy_above_hull_meV_per_atom": 0, "cohesive_energy_eV_per_atom": 5.56, "band_gap_eV": 1.87, "density_g_per_cm3": 6.64, "volume_Å3_per_atom": 17.85, "magnetic_order": "none", "dimensions_of_bonding": 3, "is_polar": true, "nearest_neighbours_Å": {"Cu–S": 2.37, "La–O": 2.37, "Cu–Se": 2.52}, "neighbours": {"La1 and La2": "4 O at 2.37 to 2.38 Å and 4 Se at 3.32 to 3.33 Å", "La3": "4 O at 2.37 Å, 2 S at 3.30 Å and 2 Se at 3.33 Å", "Cu": "1 S at 2.37 Å, 3 Se at 2.52 Å and 4 Cu (2 at 2.70 and 2 at 3.02 Å) [CuSSe₃ tetrahedron, angles 106 to 113°]", "O": "4 La (3 at 2.37 and 1 at 2.38 Å)", "Se1 and Se2": "4 Cu at 2.52 Å and 4 La at 3.32 to 3.33 Å", "S": "4 Cu at 2.37 Å and 4 La at 3.30 Å"}, "shortest_distances_of_other_pairs_Å": {"La–Cu": 3.66, "La–La": 3.78}, "lowest_mixture_of_other_formulas": [{"formula": "LaCuOSe", "space_group": "P4/nmm", "share_of_atoms": 0.75, "formation_energy_eV_per_atom": -2.223, "structure_is_from": "the Materials Project"}, {"formula": "LaCuOS", "space_group": "P4/nmm", "share_of_atoms": 0.25, "formation_energy_eV_per_atom": -2.268, "structure_is_from": "the Materials Project"}], "energy_above_that_mixture_meV_per_atom": 0}, "structure": {"cell": {"a": 5.717, "c": 8.737}, "sites": [["La", "1a", 0, 0, 0.0003], ["La", "1b", 0.5, 0.5, 0.0017], ["La", "2c", 0.5, 0, 0.2855], ["Cu", "4d", 0.2642, 0.2642, 0.634], ["O", "4d", 0.2501, 0.2501, 0.1433], ["Se", "1a", 0, 0, 0.4802], ["Se", "2c", 0.5, 0, 0.806], ["S", "1b", 0.5, 0.5, 0.4736]], "relaxed_in": "r²SCAN", "before_relaxation": {"source": "a calculated one from the Materials Project", "space_group": "P4mm", "cell": {"a": 5.744, "c": 8.753}, "sites": [["La", "1a", 0, 0, 0.0003], ["La", "1b", 0.5, 0.5, 0], ["La", "2c", 0.5, 0, 0.2845], ["Cu", "4d", 0.2522, 0.2522, 0.6401], ["O", "4d", 0.2504, 0.2504, 0.1431], ["Se", "1a", 0, 0, 0.472], ["Se", "2c", 0.5, 0, 0.8125], ["S", "1b", 0.5, 0.5, 0.4875]]}}, "notes_on_the_results": {"notes": ["Through their 4 O and 4 Se, La1 and La2 each share faces with 4 La, edges with 4 La and 4 Cu, and corners with 4 La and 8 Cu. Through its 4 O, 2 Se and 2 S, La3 shares faces with 4 La, edges with 4 La and 4 Cu, and corners with 4 La and 8 Cu. Through its 3 Se and 1 S, Cu shares edges with 4 La and 4 Cu, and corners with 8 La and 4 Cu (Cu–S/Se–Cu 107 to 116°).", "The formation energy is relative to double hcp La, fcc Cu, O₂ molecules, trigonal Se and orthorhombic S₈.", "No moments survive from a start with parallel spins.", "Whether the band gap is direct is left open, since the calculated cell is nearly 2 copies of a smaller one, whose bands it folds together."]}, "run_times": {"relaxation_and_ground_state": ["r²SCAN single point, 2 runs (16 atoms): 25 s (36 k-points, spin-polarised) and 35 s (150 k-points) on 4 vCPUs (AMD EPYC).", "r²SCAN relaxation (16 atoms, 36 k-points, 5 steps): 28 s on 4 vCPUs (AMD EPYC).", "r²SCAN single point with band energies (16 atoms, 36 k-points, bands at 64 k-points): 17 s on 16 vCPUs (AMD EPYC).", "r²SCAN single point with band energies (16 atoms, 36 k-points, bands at 5 k-points): 17 s on 4 vCPUs (AMD EPYC).", "Together these used 12 vCPU-minutes."]}}